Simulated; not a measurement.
{"property": "capture of carriers at a defect's level", "host": "monoclinic HfO₂", "formula": "HfO2", "space_group": "P2_1/c", "defect": "F on a site of O next to Lu on a site of Hf", "symbol": "F_O–Lu_Hf", "level": "(+1/0)", "lies_on": "site 2 of O's 2 kinds (3 Hf at a mean 2.08 Å in the crystal)", "series": ["Capture at the levels of F_O–Lu_Hf in monoclinic HfO₂", "Capture at the (+1/0) level of F_O in monoclinic HfO₂, alone and with a neighbouring defect", "Capture at the (+1/0) level of Lu_Hf in monoclinic HfO₂, alone and with a neighbouring defect"], "method": "Every value is calculated by DFT, and not measured, in our plane-wave PAW DFT code. Each is under its method's name: the screened hybrid HSE06; DD-r²SCAN, which is r²SCAN with a share of 1/ε∞ = 0.22 of unscreened exact exchange; the middle-range hybrid HISS; or plain r²SCAN, whose gap is too narrow. The cell has 144 sites, on r²SCAN's lattice, with one mean-value k-point and smooth cutoffs centred on 510 eV (HSE06 and HISS) and 570 eV (DD-r²SCAN and r²SCAN). Each charge's start came from a search of many sites, shapes and spins in r²SCAN and HSE06, on an earlier build. HSE06 relaxed those starts. To find two states that a downhill path joins, one charge's structure is then given the other charge and relaxed. Each method relaxed both states at those spins, and followed each along the line through the minima, with closed shells kept unpolarised. Lower electronic states were searched for at both minima's structures, and not at the other points. The points take a looser SCF tolerance than the default, which moved a test's energy by under 0.2 meV. Where the carrier leaves its orbital on the defect, the difference of the two curves is extended as a straight line. Levels have Kumagai and Oba's correction (Phys. Rev. B 89, 195205), and count from that method's own band edges. The ions beyond the cell are added, as a second vibration that a point charge displaces, to the relaxation energies, Huang–Rhys factors, light, barriers and cross-sections. Cross-sections follow Alkauskas, Yan and Van de Walle (Phys. Rev. B 90, 075202), on each method's anharmonic curves. All take HSE06's electron–phonon coupling with the bands within 26 meV of the edge, uncorrected for the cell's charge, and a point charge's Sommerfeld factor at HSE06's harmonic mean mass. That analysis is by our own code. There is no spin–orbit coupling, dispersion term, vibrational entropy or narrowing of the gap by vibrations.", "lab_check": {"result": "This kind missed most of the marks that were set before it was compared with measurements. Only its levels passed. The figures are HSE06's, mostly for Si, Ge and GaN, and no gate oxide or silicon nitride was checked.", "levels": "Passed in HSE06 and DD-r²SCAN, and missed in the other two. 55 of 57 were found, and missed by 0.13 eV on average (10% of the gap), and by up to 0.67. DD-r²SCAN's missed by 0.13, HISS's by 0.18 and r²SCAN's by 0.28. Differences within a host missed by 0.14 eV, which is 90% of their mean size, though those over 0.2 eV had the right sign in 93% of pairs. The only three in oxides (Ga₂O₃ and ZnO) were all about 0.4 eV too shallow (34 to 71% of their depth). HSE06's gaps of GaN and AlN are 8% too narrow, and the other hybrids' 5 to 16% too wide. Oxides' gaps may be further off.", "relaxation_energies": "Missed. 20 were too large by 0.17 eV on average (53% of the measured mean), as an offset and not a factor, and the other hybrids' were larger still. In GaN about 0.07 eV of that comes from how the measured ones are defined. Changes within a host were good to 28%, and those over 0.1 eV had the right sign in 96% of pairs. Ten phonon energies were 37% too low, largely as they leave out the ions beyond the cell.", "light": "Missed. All 16 energies were too low, by 0.45 eV on average (17%; DD-r²SCAN's missed by 12% and HISS's by 11%) and by up to 1.3 in ZnO, though changes over 0.2 eV within a host all had the right sign. Ten widths in GaN were within 11% on average, but their order was unreliable.", "cross_sections": "Missed badly. 30 of 44 got a value. The 16 that release under three times their relaxation energy were off by a median factor of 10, and by up to 10⁵. The other 14 were off by a median factor of about 6,000, and by up to 10¹⁰ or more, nearly all too low, as were all 7 at attractive centres.", "barriers": "Missed. The cross-sections' own had a value for only 11, which missed by 0.02 eV on average, or as much as their size. Of the 16 classical barriers on the curves, 8 were under 0.1 eV, and the rest were 0.12 to 2.3 eV. So a high barrier or a small cross-section here doesn't show that the real capture is slow."}, "known_error": "A random sample, of 69 levels of 25 defects, was repeated in HSE06 in a cell about twice as large, at one k-point. In gaps over 2 eV the levels moved by 0.3% of the gap on average, the relaxation energies by 1.5% of their mean and the barriers by 5% of theirs. In narrower gaps those were 1.3%, 7% and 27%, the last mostly in a few cases. Cross-sections typically moved under twofold, but at worst by over 10⁵ (in Ge). By the later, fuller set of those repeats, about one in nine distances between the minima, and one in seven Huang–Rhys factors, moved by 10% or more. Searching 26 crossings in all coordinates changed their barriers by about 20% of their mean, and lowered 5 by over 0.1 eV. In a small cell, VASP's HSE06 repeated 172 sums of the two relaxation energies to 0.3% of their mean in the wider gaps, and to 0.5% in the narrower. In one more it ended in another electronic state, and was 55% higher. A barrier that rests on an extended curve is rough. Searching 61 defects again, with three times the random moves, found a lower state at 7 of their 183 stable charges (4%).", "definitions": "Q is the mass-weighted distance along the straight line from the higher charge's minimum (x = 0) to the lower's (x = 1). A charge's relaxation energy is its energy at the other's structure above its own minimum. Its phonon energy is from the cell's curvature along Q about that minimum, and its Huang–Rhys factor counts the phonons in its relaxation. A barrier on the curves is the least classical energy at which the two states meet, with the carrier at its band's edge. Tunnelling or a crossing off the line can make a real activation energy far lower, and a repulsive centre's field adds to it. Marcus's is (released − λ)²/4λ, for the mean relaxation energy λ, where the two are within twofold. A capture is inverted if it releases more than the final charge's relaxation energy. Light's energies are vertical ones, between the level and that band's edge. They're given where they lie in the gap and both charges keep the carrier on the defect, and don't show that it glows. A width is at half height, for a Gaussian. It takes one vibration along the line for all those in the cell, and so is narrower than they would give wherever soft and stiff ones both take part. A cross-section is for direct capture by many phonons alone, into one final structure, and is the coefficient over √(3kT/m), with the density-of-states mass. It leaves out capture through excited or hydrogen-like states, other vibrations, Auger capture and light, so a real one can be far larger. The carrier is taken to be in its band, though many oxides trap holes by themselves. A host's atom between the sites, with an empty site beside it, has sometimes just swung aside by about 1 Å, with its bonds whole. A small v is a vacancy.", "notes_with_values_in_HSE06_unless_they_name_another_method": ["In this host HSE06 traps a hole with no defect, about 0.11 eV from its band's edge. So a defect binds one only by as much as its level is deeper than that.", "Some of these results are doubtful; see the notes after them."], "band_gap_eV": {"HSE06": 5.72, "DD-r²SCAN": 6.58, "HISS": 6.58, "r²SCAN": 4.59}, "level_above_valence_band_eV": {"HSE06": 0.24, "DD-r²SCAN": 0.71, "HISS": 0.74}, "distance_between_the_minima_u½Å": {"HSE06": 3.26, "DD-r²SCAN": 3.53, "HISS": 3.69}, "longest_move_of_an_atom_Å": {"HSE06": 0.17, "DD-r²SCAN": 0.17, "HISS": 0.18}, "part_of_each_relaxation_energy_from_ions_beyond_the_cell_eV": 0.28, "states": [{"charge": 1, "net_spin_μB": 1, "structure_in_HSE06": "One F lies on a 3-fold site of O, with 2 Hf at 2.12 to 2.27 Å, 1 Lu at 2.21 Å and 3 O at 2.51 to 2.74 Å. One Lu lies on a 7-fold site of Hf, with 6 O at 2.13 to 2.38 Å and 1 F at 2.21 Å. Those two atoms are 2.21 Å apart.", "relaxation_is_a_rough_one_from_an_extended_curve_in": "HSE06, DD-r²SCAN and HISS", "relaxation_energy_eV": {"HSE06": 1.0, "DD-r²SCAN": 1.23, "HISS": 1.34}, "phonon_energy_meV": {"HSE06": 25, "DD-r²SCAN": 26, "HISS": 26}, "Huang_Rhys_factor": {"HSE06": 32.0, "DD-r²SCAN": 40.0, "HISS": 44.0}}, {"charge": 0, "net_spin_μB": 0, "structure_in_HSE06": "One F lies on a 3-fold site of O, with 2 Hf at 2.12 to 2.25 Å, 1 Lu at 2.22 Å and 3 O at 2.50 to 2.74 Å. One Lu lies on a 7-fold site of Hf, with 6 O at 2.13 to 2.31 Å and 1 F at 2.22 Å. Those two atoms are 2.22 Å apart.", "relaxation_energy_eV": {"HSE06": 1.31, "DD-r²SCAN": 1.4, "HISS": 1.49}, "phonon_energy_meV": {"HSE06": 29, "DD-r²SCAN": 28, "HISS": 28}, "Huang_Rhys_factor": {"HSE06": 39.0, "DD-r²SCAN": 43.0, "HISS": 46.0}}], "electron_capture": {"reaction": "F_O–Lu_Hf(+1) + e⁻ → F_O–Lu_Hf(0)", "centre": "attractive", "energy_released_eV": {"HSE06": 5.48, "DD-r²SCAN": 5.87, "HISS": 5.83}, "barrier_on_the_curves_eV": {"HSE06": "over 2.5", "DD-r²SCAN": "over 2.5", "HISS": "over 2.5"}, "Marcus's_barrier_eV": {"HSE06": "over 2.5", "DD-r²SCAN": "over 2.5", "HISS": "over 2.5"}, "emitted_light_eV": {"HSE06": 4.17, "DD-r²SCAN": 4.47, "HISS": 4.34}, "its_width_at_0_K_eV": {"HSE06": 0.56, "DD-r²SCAN": 0.55, "HISS": 0.55}, "doubts_on_the_cross_section": "In HSE06 the capture releases over three times its relaxation energy, where one vibration gives far too little, and other routes usually take over. An attractive centre often captures much faster through its hydrogen-like states.", "direct_multiphonon_cross_section_at_300_K_cm²": {"HSE06": "under 1e-24", "DD-r²SCAN": "under 1e-24", "HISS": "under 1e-24"}, "in_HSE06": {"coupling_eV_per_u½Å": 0.0092, "coupling_taken_at": "F_O–Lu_Hf(+1)", "Sommerfeld_factor_at_300_K": 10.0}}, "hole_capture": {"reaction": "F_O–Lu_Hf(0) + h⁺ → F_O–Lu_Hf(+1)", "centre": "neutral", "energy_released_eV": {"HSE06": 0.24, "DD-r²SCAN": 0.71, "HISS": 0.74}, "barrier_rests_on_an_extended_curve_in": "HSE06, DD-r²SCAN and HISS", "barrier_on_the_curves_eV": {"DD-r²SCAN": 0.06, "HISS": 0.08}, "Marcus's_barrier_eV": {"HSE06": 0.18, "DD-r²SCAN": 0.07, "HISS": 0.08}, "absorbed_light_that_frees_the_carrier_eV": {"HSE06": 1.55, "DD-r²SCAN": 2.11, "HISS": 2.23}, "doubts_on_the_cross_section": "A value over 1.4e-14 cm² passes what s-wave scattering allows at 300 K, so it only shows that the capture is very fast.", "direct_multiphonon_cross_section_at_300_K_cm²": {"HSE06": 3.1e-16, "DD-r²SCAN": 1.6e-14, "HISS": 8.9e-15}, "its_range_among_the_hybrids_in_decades": 1.7, "in_HSE06": {"coupling_eV_per_u½Å": 0.06, "coupling_taken_at": "F_O–Lu_Hf(+1)", "Sommerfeld_factor_at_300_K": 1.0, "coefficient_at_300_K_cm³_per_s": 2.1e-09, "cross_section_cm²": {"150 K": 2.1e-17, "450 K": 1.1e-15}, "its_activation_energy_near_300_K_eV": 0.09}}, "agreement_between_methods": {"the_level_lies": {"in the gap's lower half": "HSE06, DD-r²SCAN and HISS"}, "the_lower_barrier_on_the_curves_is": {"the hole's": "HSE06, DD-r²SCAN and HISS"}, "the_electron's_capture_is": {"inverted": "HSE06, DD-r²SCAN and HISS"}, "the_hole's_capture_is": {"not inverted": "HSE06, DD-r²SCAN and HISS"}, "range_of_λ_among_the_hybrids_as_percent_of_its_mean": 20}, "atoms_in_HSE06": {"orbital_that_takes_the_carrier": "By Löwdin's projections at x = 0.5 and one k-point, which can make like atoms differ, it has 49% on O6 (mostly p), 16% on O11 (mostly p) and 6% on O10 (mostly p), and 9% on the half of the atoms that is furthest from the defect.", "bonds_and_near_distances_that_change_most_Å_from_+1_to_0": ["O6–O11 2.53 → 2.79", "O6–Lu1 2.378 → 2.227", "O15–Hf4 2.124 → 2.248", "Hf3–O6 2.150 → 2.032", "Hf4–O6 2.126 → 2.011", "Hf3–O12 2.105 → 2.195", "Hf3–O14 2.171 → 2.257"], "columns": "atom | place at x = 0, in Å from the defect's middle | move to x = 1, in Å | moments at x = 0 and 1, in μB | Bader charges likewise", "nearest_atoms": ["F1 | 0.64 0.84 -0.33 | 0.01 0.00 -0.03 | 0.00 0.00 | -0.81 -0.81", "Lu1 | -0.64 -0.84 0.33 | -0.01 0.02 0.05 | 0.01 0.00 | 2.26 2.25", "Hf1 | 2.43 1.94 -0.08 | 0.00 0.00 0.00 | 0.00 0.00 | 2.78 2.77", "O1 | 1.22 -1.80 0.69 | 0.00 0.01 -0.05 | 0.01 0.00 | -1.37 -1.37", "O2 | -1.31 -2.26 -1.13 | 0.00 0.00 0.01 | 0.00 0.00 | -1.41 -1.41", "O3 | -1.72 -2.30 1.58 | -0.03 -0.02 0.00 | 0.01 0.00 | -1.41 -1.41", "O4 | -2.15 0.43 1.41 | -0.07 0.01 -0.03 | 0.01 0.00 | -1.41 -1.42", "Hf2 | -0.19 1.49 -2.34 | 0.00 0.00 0.00 | 0.00 0.00 | 2.78 2.78", "O5 | -1.67 0.36 -1.32 | 0.00 0.00 0.00 | 0.00 0.00 | -1.41 -1.41", "O6 | 0.28 0.07 2.33 | -0.09 -0.08 -0.05 | 0.70 0.00 | -0.90 -1.36", "O7 | 1.57 2.51 -1.95 | 0.00 0.01 0.00 | 0.00 0.00 | -1.36 -1.37", "O8 | 1.14 3.35 0.62 | -0.01 -0.01 0.01 | 0.00 0.00 | -1.36 -1.36", "O9 | 1.00 -0.05 -2.94 | 0.01 0.00 -0.01 | 0.00 0.00 | -1.36 -1.36", "Hf3 | 2.00 -1.21 2.54 | -0.13 0.06 -0.02 | 0.00 0.00 | 2.76 2.77", "Hf4 | -1.13 1.50 3.01 | 0.11 -0.07 -0.04 | 0.00 0.00 | 2.77 2.76", "O10 | 0.67 -2.58 3.25 | 0.02 -0.07 -0.01 | 0.04 0.00 | -1.35 -1.36", "O11 | 0.71 2.41 3.17 | -0.02 0.14 0.10 | 0.16 0.00 | -1.28 -1.36", "O12 | 3.52 -2.29 1.56 | -0.03 0.02 0.00 | 0.00 0.00 | -1.40 -1.41", "O13 | -0.32 0.81 4.88 | 0.03 -0.01 0.00 | 0.01 0.00 | -1.36 -1.36", "O14 | 3.03 -2.22 4.16 | -0.02 0.02 0.00 | 0.00 0.00 | -1.41 -1.41", "O15 | -2.11 2.99 4.16 | 0.00 0.00 0.00 | 0.00 0.00 | -1.40 -1.41"]}, "curves_in_HSE06": {"columns": "x | Q in u½Å | the cell's energy in eV above its own minimum, of F_O–Lu_Hf(+1) | of F_O–Lu_Hf(0). Brackets mark a point that the curve leaves out, as one charge's electrons are changing their state there or before it, and a dash one that wasn't obtained.", "points": ["-1.67 | -5.44 | 2.609 | 7.162", "-1.24 | -4.04 | 1.408 | 5.060", "-0.83 | -2.70 | 0.610 | 3.379", "-0.43 | -1.41 | 0.162 | 2.090", "0.00 | 0.00 | 0.000 | 1.027", "0.25 | 0.82 | 0.048 | 0.581", "0.50 | 1.63 | 0.172 | 0.260", "0.75 | 2.45 | (0.284) | 0.065", "1.00 | 3.26 | (0.289) | 0.000", "1.37 | 4.46 | (0.424) | 0.144", "1.75 | 5.70 | (0.859) | 0.606", "2.13 | 6.95 | (1.629) | 1.407", "2.52 | 8.24 | (2.797) | 2.608"]}, "host_crystal": {"primitive_cell_Å": ["5.1136 0.0000 -0.0068", "0.0000 5.1816 0.0000", "-0.8647 0.0000 5.2237"], "supercell_matrix": [[-1, 2, -1], [1, 2, 1], [2, -1, -1]], "nearest_image_Å": 12.4, "means_over_directions_in_r²SCAN": {"optical_permittivity": 4.55, "static_permittivity": 17.6, "mean_longitudinal_optical_phonon_meV": 83}, "masses_of_one_band_and_valley_in_HSE06": {"electron": {"density_of_states": 1.6, "harmonic_mean": 1.3}, "hole": {"density_of_states": 3.1, "harmonic_mean": 2.7}}}, "notes_on_the_results": {"notes_with_values_in_HSE06_unless_they_name_another_method": ["In r²SCAN a carrier spread over the cell on relaxing, so there are no values.", "With no defect, this host traps two holes in HSE06 as an O–O bond, and this level is little deeper than that, if at all. "]}, "run_times": ["HSE06 relaxation and search for lower electronic states in our DFT code, 3 runs (144 atoms): 30 to 45 s each on one H100.", "HSE06 in our DFT code: both charges' relaxations, the points of both curves, and the searches for lower electronic states (144 atoms): 285 s on one H100.", "HSE06 relaxation of the perfect supercell, and band edges in the primitive cell, in our DFT code (144 atoms): 19 s on one H200.", "HSE06 electron–phonon couplings with the band edges in our DFT code (144 atoms): 142 s on one H100.", "DD-r²SCAN in our DFT code: both charges' relaxations, the points of both curves, and the searches for lower electronic states (144 atoms): 476 s on one H100.", "DD-r²SCAN relaxation of the perfect supercell, and band edges in the primitive cell, in our DFT code (144 atoms): 26 s on one H200.", "HISS in our DFT code: both charges' relaxations, the points of both curves, and the searches for lower electronic states (144 atoms): 357 s on one H100.", "HISS relaxation of the perfect supercell, and band edges in the primitive cell, in our DFT code (144 atoms): 49 s on one H200.", "r²SCAN in our DFT code: both charges' relaxations, the points of both curves, and the searches for lower electronic states (144 atoms): 1,233 s on 32 vCPUs (AMD EPYC 9755).", "r²SCAN relaxation of the perfect supercell, and band edges in the primitive cell, in our DFT code (144 atoms): 21 s on 32 vCPUs (AMD EPYC)."]}